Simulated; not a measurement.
{"formula": "HfVFe", "space_group": "Imma", "property": "optical response and colour of a metal", "method": {"name": "r²SCAN", "program": "dft", "known_error": "In our tests on 21 metals, its reflectance near 633 nm missed the measured one by 4 percentage points in the median, but by 19 to 28 in copper, TiN and AuAl₂, and in an earlier test by 38 in VN."}, "notes": ["The spectrum is that of independent particles, without local fields or spin–orbit coupling. The free electrons' damping isn't calculated, but taken as 0.1 eV. The transitions between bands are smeared by 0.1 eV, and their lifetimes, which would smooth peaks and dips, are left out.", "A reflectance is a flat surface's at normal incidence, and the colour is that of its mirror reflection in daylight. They and ε are means over polarisations. The film is free-standing and has that mean ε, and the sunlight is AM1.5G. The sphere is far smaller than the wavelength, and a value for a range is a mean over photon energy.", "These are the figures of the magnetic order that is given, and can change much with that order. The plasma energy and colour can be far off if the moments are false.", "The lowest plasmon is taken as the first energy at which ε₁ rises through zero with an ε₂ under 2, or under 5 if that zero is sharp. The strongest peak of energy loss can lie far higher. Over 8 eV ε₁ often grazes zero, so the plasmon can be many eV wide, and another zero could have counted. Its energy hasn't been tested against measurement.", "The remaining notes are on the crystal's structure and ground state.", "r²SCAN can give a metal moments that are too large, or that the real one lacks, and can choose the wrong order."], "caution": "The crystal's structure or ground state is in some doubt; see the notes after the results.", "values": {"unscreened_plasma_energy_of_free_electrons_eV": 3.9, "least_unscreened_plasma_energy_over_polarisations_eV": 3.71, "polarisation_of_plasmon_and_onset": "none, as they are those of the mean ε", "lowest_plasmon_eV": 9.2, "interband_onset_eV": null, "reflectance_percent": {"450 nm": 56, "550 nm": 61, "633 nm": 63, "650 nm": 63}, "permittivity_at_633_nm": {"ε1": -2.4, "ε2": 34}, "interband_ε2": {"0.5 eV": 30, "0.75 eV": 37, "1 eV": 36, "1.25 eV": 35, "1.5 eV": 35, "2 eV": 32, "3 eV": 17, "5 eV": 8.0}, "plasmonic_quality_−ε1/ε2_at_633_nm": 0.07, "colour_CIELAB": {"L*": 82, "a*": 0, "b*": 5, "C*": 5}, "sunlight_absorbed_by_an_opaque_piece_percent": 40, "daylight_through_a_10_nm_film_percent": 16, "width_of_hyperbolic_range_eV": 0.0, "absorption_of_a_small_sphere_in_water_um2_per_um3": {"400 to 700 nm": 12, "700 to 1350 nm": 3.4}, "mean_interband_ε2_from_800_to_2500_nm": 35}, "structure": {"cell": {"a": 5.144, "b": 5.055, "c": 7.055}, "sites": [["Hf", "4e", 0, 0.25, 0.6273], ["V", "4c", 0.25, 0.25, 0.25], ["Fe", "4a", 0, 0, 0]], "relaxed_in": "r²SCAN", "starting_structure": "a calculated one from the Alexandria database"}, "ground_state": {"method": "r²SCAN", "program": "dft", "energy_above_hull_meV_per_atom": 0, "magnetic_order": "ferrimagnetic", "kind_of_order_is_decided_in_this_method": false}, "notes_on_the_results": {"notes": ["The free electrons' plasma energy is 3.90 eV (4.0 along a, 4.0 along b and 3.7 along c). The mean ε₁ first rises through zero at 0.57 eV, but with an ε₂ of 40 that is too damped to count as a plasmon. The lowest zero that is sharp, or has little loss, is the plasmon at 9.20 eV.", "Up to 8 eV, the mean ε₂ of the transitions between bands has local peaks of 38 at 0.8 eV and 38 at 1.7 eV. It is already over 1 at 0.3 eV, the lowest energy that is looked at, so no onset is given. A clear window, in which it stays under 1 just above the plasmon, is looked for only where the plasmon lies under 5 eV.", "At 633 nm, depending on the polarisation, it reflects 61% along a, 64% along b and 64% along c, a contrast of 3 points.", "The absorption of a small sphere of it in water has no strong, clear peak between 0.5 and 5 eV, but rises to 66 μm² per μm³ by 5 eV. The sphere's plasmon needs ε₁ near −3.5 and a small ε₂.", "From 1.79 eV to 1.93 eV, ε₁ is negative for one polarisation and positive for another, and that is the widest of several such stretches. But to count as hyperbolic it has to be larger in size than ε₂ in both, and no such range is 0.05 eV wide. Within that stretch it comes nearest at 1.86 eV, where ε is 2.8 + 35i along a, −3.0 + 37i along b and 3.0 + 39i along c.", "The remaining notes are on the crystal's structure and ground state.", "The magnetic order is undecided, since the lowest states are too close to rank with confidence."]}, "run_times": {"this_property": ["r²SCAN single point with independent-particle optics (6 atoms, 10×10×10 k-mesh, 116 bands, k·p interpolation between the k-points, spin-polarised): 3.9 min on 4 vCPUs (AMD EPYC)."]}}